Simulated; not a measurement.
{"material": "amorphous Al₂O₃", "defect": "Bi in place of Al", "method": "These results are calculated by density functional theory, in the hybrid HSE06 unless a key names another functional. The film is modelled by 6 periodic cells, with no surface, which were chosen from 8 for a low energy and a wide gap. First the learned potential PET-MAD-S 1.6 quenched them from the melt at about 60 K/ps, with springs to keep hot anions from pairing. r²SCAN then aged each by keeping whichever of over 100 local disturbances lowered it, and r²SCAN+rVV10 relaxed it to zero stress. Plain r²SCAN then relaxed its atoms once more. Each site is a random Al atom of a cell. The film only relaxes about the defect, and isn't melted or annealed with it, so an impurity that was there during growth may be bonded otherwise. Our plane-wave PAW DFT code relaxed each charge at fixed volume and spin, first in r²SCAN (500 eV) from distorted starts and from the neighbouring charges' structures, and then in HSE06 (450 eV) from the best of those, at the k-point (¼, ¼, ¼), with Γ too for the band edges. Spin–orbit coupling and zero-point motion are left out. Charged cells have Kumagai and Oba's correction, and vertical levels that of Gake et al., both in our own code, with the film's dielectric constants from perturbation theory in r²SCAN, at Γ in one to three of its cells.", "known_error": "In our tests, mostly on vacancies, H and main-group guests in oxides and nitrides, a site's thermodynamic level in HSE06 moved by 0.05 eV in VASP at the same structures (root mean square), by 0.2 in a cell four times as large, and by 0.2 with 60% more starts, which moved a mean of six sites by 0.1. Most hardly moved, and a few by 1 eV or more. Those starts moved HSE06's vertical levels by 0.4 eV, and formation energies in both HSE06 and r²SCAN by 0.2, apart from two sites in Si₃N₄. Where we compared them, HSE06's gaps of such cells lay from about 1.5 eV under measured ones (SiO₂ and AlN) to about 1 over (Nb₂O₅), so whether a level near an edge is in a real film's gap isn't settled.", "check_against_measurements": "In HSE06, eleven vertical levels in amorphous oxides were 0.9 eV from measured absorption, photoemission and detrapping energies (root mean square), which misses our bar of 0.6, though an absorption also has the attraction that these leave out. The error in a change was 1.2 eV, against 2.1 for predicting none. HSE06's thermodynamic levels in two silicate glasses failed against redox potentials in melts: under 80% of pairs were in order, and changes were worse than predicting none. A melt compensates each charge and these cells don't, and the errors follow the defect's charge, by about 1 eV for each unit.", "definitions": "A level is the Fermi level at which two relaxed charges are equal in energy, whatever barrier lies between them. A vertical level keeps the atoms of its first charge, and has no attraction between electron and hole. Each method's edges are its own highest filled and lowest empty levels of the same cell with nothing added. They can be tail states, and they and the film's own traps can lie on the miscoordinated atoms that a fast quench leaves. U is the level at which a charge gains an electron less that at which it loses one. It is given only at sites where every carrier is on or beside the defect, and the spin on the Bi changes in both steps with no bond between anions made or broken, so its mean needn't be the difference of the mean levels. A carrier counts as spread if under about half of it lies in a sphere of 15 atoms' volume. So small a cell can't hold a shallow, hydrogen-like state. A state with no unpaired electron is spin-restricted. Each method has its own state of each charge, which is the lowest that it found, except that one with a spread carrier has to be 0.7 eV lower to count, and one with a carrier trapped elsewhere 0.5 eV. Charges that weren't tried can be lower, as the film itself can trap further carriers. A bond is any contact within 0.45 Å of the covalent radii's sum that no third atom bridges at over 80°. Formation energies have the Fermi level at the method's own valence edge, and exchange atoms with rhombohedral Bi and fcc Al. They leave out what the glass itself gained, where undoing the defect shows a gain. If the Bi held all the change, its formal valence would be the charge plus 3. An atom's spin or share is that in its Voronoi cell.", "charges_tried": ["+2", "+1", "0", "−1"], "site": "6 of 6", "place_angstrom": [2.98, 2.4, 10.17], "bonds_of_the_Al_that_was_there_in_r2scan": "O at 1.74, O at 1.75, O at 1.80, O at 1.85 Å", "the_host_cells_atoms_by_number_of_bonds_in_r2scan": {"Al": {"4": 23, "5": 18, "6": 3}, "O": {"2": 2, "3": 60, "4": 4}}, "structure_before_relaxing_made_from_the_r2scan_host": {"lattice_angstrom": [[10.379, -0.126, -0.168], [-0.122, 10.994, 0.298], [-0.164, 0.294, 10.325]], "positions_angstrom": {"Al1": [9.37, 5.5, 9.98], "Al2": [4.65, 4.14, 8.92], "Al3": [6.24, 9.67, 0.53], "Al4": [5.31, 1.0, 8.33], "Al5": [2.15, 4.43, 6.67], "Al6": [9.16, 10.41, 7.39], "Al7": [10.15, 7.38, 1.06], "Al8": [6.72, 7.25, 6.27], "Al9": [5.57, 5.66, 3.26], "Al10": [0.75, 8.6, 6.04], "Al11": [1.83, 10.7, 7.97], "Al12": [3.55, 9.36, 9.43], "Al13": [1.16, 7.33, 8.89], "Al14": [2.05, 1.73, 5.33], "Al15": [7.47, 1.43, 6.8], "Al16": [10.28, 11.08, 3.56], "Al17": [8.65, 8.2, 3.78], "Al18": [3.04, 5.98, 4.01], "Al19": [3.95, 3.55, 1.84], "Al20": [4.0, 6.62, 7.93], "Al21": [2.92, 0.42, 2.65], "Al22": [7.67, 2.97, 0.29], "Al23": [0.22, 1.63, 0.87], "Al24": [8.01, 4.48, 5.14], "Al25": [8.55, 0.62, 9.44], "Al26": [1.61, 8.7, 3.57], "Al27": [1.1, 4.72, 2.21], "Al28": [7.91, 8.29, 9.04], "Al29": [9.87, 2.8, 3.22], "Al30": [7.86, 5.78, 2.03], "Al31": [0.35, 6.05, 4.68], "Al32": [4.38, 8.55, 2.34], "Al33": [7.7, 0.39, 2.15], "Al34": [0.78, 10.07, 10.88], "Al35": [10.03, 5.36, 7.37], "Al36": [4.69, 3.72, 5.64], "Al37": [6.99, 10.04, 4.84], "Al38": [3.97, 9.02, 6.15], "Al39": [5.11, 0.81, 4.88], "Al40": [5.52, 6.89, 0.17], "Al41": [7.06, 4.31, 7.69], "Al42": [6.58, 2.65, 3.2], "Al43": [0.52, 2.28, 8.1], "O44": [4.55, 5.19, 4.71], "O45": [7.18, 8.22, 4.81], "O46": [6.41, 8.48, 9.95], "O47": [0.77, 9.97, 4.61], "O48": [6.97, 5.53, 6.29], "O49": [1.69, 1.3, 7.05], "O50": [0.57, 3.09, 1.83], "O51": [8.92, 2.34, 10.09], "O52": [8.6, 4.95, 8.4], "O53": [5.81, 9.51, 2.21], "O54": [10.44, 4.52, 3.46], "O55": [5.61, 1.06, 6.58], "O56": [8.2, 3.13, 3.87], "O57": [7.76, 3.13, 6.46], "O58": [5.17, 9.98, 5.28], "O59": [2.89, 7.78, 8.69], "O60": [2.81, 4.63, 2.67], "O61": [3.76, 3.77, 0.11], "O62": [8.71, 7.18, 10.12], "O63": [7.9, 10.87, 6.22], "O64": [0.64, 3.85, 7.33], "O65": [8.39, 4.48, 0.94], "O66": [7.63, 10.67, 0.83], "O67": [3.2, 5.08, 7.87], "O68": [5.5, 3.97, 2.48], "O69": [1.29, 2.3, 9.73], "O70": [0.74, 8.18, -0.24], "O71": [4.92, 7.58, 6.72], "O72": [1.93, 5.6, 5.42], "O73": [5.42, 2.56, 4.56], "O74": [4.33, 7.06, 3.25], "O75": [9.32, 1.2, 2.35], "O76": [6.41, 3.8, 9.38], "O77": [3.05, 9.62, 2.83], "O78": [6.94, 1.99, 1.59], "O79": [3.31, 0.85, 4.36], "O80": [7.06, 1.18, 8.53], "O81": [4.19, 8.06, 0.6], "O82": [9.46, 1.14, 7.66], "O83": [2.98, 3.16, 5.77], "O84": [8.5, 10.0, 3.59], "O85": [2.47, 8.45, 5.41], "O86": [6.21, 6.28, 1.62], "O87": [0.34, 5.85, 1.19], "O88": [2.14, 10.47, 9.74], "O89": [10.05, 7.63, 4.68], "O90": [1.61, 6.89, 3.4], "O91": [10.93, 8.78, 1.91], "O92": [3.58, 1.74, 1.61], "O93": [5.32, 3.91, 7.24], "O94": [10.02, 11.2, 10.48], "O95": [4.12, 2.17, 8.88], "O96": [3.39, 10.0, 7.56], "O97": [0.5, 5.73, 9.14], "O98": [4.87, 10.58, 9.69], "O99": [1.16, 11.48, 2.37], "O100": [6.63, 0.63, 3.67], "O101": [5.1, 6.08, 9.18], "O102": [7.79, 7.94, 7.4], "O103": [0.53, 7.24, 7.24], "O104": [0.4, 9.88, 7.29], "O105": [7.31, 5.49, 3.72], "O106": [0.53, 1.77, 4.43], "O107": [8.49, 9.93, 8.92], "O108": [8.81, 7.24, 2.33], "O109": [9.52, 5.26, 5.68], "Bi110": [2.98, 2.4, 10.17]}}, "gap_in_hse06_ev": 5.28, "gap_in_r2scan_ev": 4.16, "levels": [{"charges": "+2/+1", "above_valence_edge_in_hse06_ev": 0.57, "below_conduction_edge_in_hse06_ev": 4.7, "above_valence_edge_in_r2scan_ev": -0.25}, {"charges": "+1/0", "above_valence_edge_in_hse06_ev": 1.01, "below_conduction_edge_in_hse06_ev": 4.27, "above_valence_edge_in_r2scan_ev": 0.34}, {"charges": "0/−1", "above_valence_edge_in_hse06_ev": 5.21, "below_conduction_edge_in_hse06_ev": 0.07, "above_valence_edge_in_r2scan_ev": 4.31}], "vertical_levels": [{"from_charge": "+2", "to_charge": "+1", "above_valence_edge_in_hse06_ev": 1.97, "below_conduction_edge_in_hse06_ev": 3.31}, {"from_charge": "+1", "to_charge": "+2", "above_valence_edge_in_hse06_ev": -0.47, "below_conduction_edge_in_hse06_ev": 5.75, "notes_on_hse06": ["Here it lies within the valence band."]}, {"from_charge": "+1", "to_charge": "0", "above_valence_edge_in_hse06_ev": 2.32, "below_conduction_edge_in_hse06_ev": 2.95}, {"from_charge": "0", "to_charge": "+1", "above_valence_edge_in_hse06_ev": -0.29, "below_conduction_edge_in_hse06_ev": 5.56, "notes_on_hse06": ["Here it lies within the valence band."]}, {"from_charge": "−1", "to_charge": "0", "above_valence_edge_in_hse06_ev": 3.34, "below_conduction_edge_in_hse06_ev": 1.93}], "u_by_charge_in_hse06_ev": {"+1": 0.44, "0": 4.2}, "states_in_hse06": [{"charge": "+2", "unpaired_electrons": 0, "lowest_of_the_charges_tried_at_fermi_levels": "below 0.57 eV", "formation_energy_in_r2scan_ev": 5.12, "correction_included_in_hse06_ev": 1.27, "bonds_of_the_added_Bi": "O at 2.01, O at 2.04, O at 2.09, O at 2.12, O at 2.13, O at 2.57 Å", "other_minima": [{"uncorrected_energy_over_this_in_hse06_ev": 0.45, "unpaired_electrons": 2, "carriers": "some trapped elsewhere in the film"}], "unpaired_electrons_tried_in_either_method": [0, 2], "starts": {"HSE06": 2, "r²SCAN": 16}, "largest_force_ev_per_angstrom": 0.023, "relaxed_positions_of_atoms_that_moved_over_0.15_angstrom": {"Al4": [5.33, 0.85, 8.23], "Al10": [0.83, 8.41, 6.25], "Al13": [1.17, 7.25, 9.02], "Al16": [10.0, 11.14, 3.84], "Al21": [2.76, 0.18, 2.9], "Al23": [0.04, 1.7, 0.77], "Al43": [0.43, 2.31, 7.95], "O47": [1.12, 10.46, 4.02], "O61": [3.78, 3.52, 0.16], "O69": [1.1, 2.42, 9.62], "O77": [3.1, 9.48, 2.92], "O84": [8.58, 10.0, 3.72], "O85": [2.39, 8.6, 5.46], "O89": [10.26, 7.87, 4.64], "O92": [3.76, 1.7, 2.02], "O95": [4.08, 2.05, 8.72], "O99": [1.77, 11.34, 1.57], "O103": [0.48, 7.17, 7.38], "O104": [0.4, 9.9, 7.13], "O108": [8.91, 7.17, 2.43], "O109": [9.49, 5.41, 5.62], "Bi110": [2.91, 1.81, 10.34]}}, {"charge": "+1", "unpaired_electrons": 1, "carriers": "on or beside the defect", "lowest_of_the_charges_tried_at_fermi_levels": "above 0.57 eV and below 1.01 eV", "formation_energy_in_r2scan_ev": 4.87, "correction_included_in_hse06_ev": 0.4, "bonds_of_the_added_Bi": "O at 2.11, O at 2.14, O at 2.17, O at 2.25, O at 2.26 Å", "atoms_with_most_spin": [{"atom": "O95", "spin": 0.31, "from_the_added_atom_angstrom": 2.1, "bonds": "Al at 1.78, Al at 2.01, Bi at 2.14 Å"}, {"atom": "Bi110", "spin": 0.2}, {"atom": "O99", "spin": 0.14, "from_the_added_atom_angstrom": 2.3, "bonds": "Al at 1.83, Al at 1.95, Al at 2.08, Bi at 2.26 Å"}, {"atom": "O92", "spin": 0.14, "from_the_added_atom_angstrom": 2.2, "bonds": "Al at 1.80, Al at 1.93, Bi at 2.25 Å"}], "unpaired_electrons_tried_in_either_method": [1], "starts": {"HSE06": 1, "r²SCAN": 17}, "largest_force_ev_per_angstrom": 0.009, "relaxed_positions_of_atoms_that_moved_over_0.15_angstrom": {"Al4": [5.36, 0.9, 8.2], "Al10": [0.83, 8.41, 6.25], "Al13": [1.18, 7.25, 9.04], "Al16": [9.99, 11.13, 3.85], "Al21": [2.7, 0.24, 2.92], "O47": [1.1, 10.43, 4.11], "O61": [3.85, 3.52, 0.19], "O69": [1.13, 2.41, 9.64], "O79": [3.29, 0.78, 4.58], "O84": [8.58, 9.98, 3.73], "O85": [2.4, 8.57, 5.46], "O89": [10.25, 7.86, 4.67], "O92": [3.67, 1.74, 2.19], "O95": [4.18, 2.17, 8.6], "O99": [1.6, 11.4, 1.68], "O103": [0.49, 7.18, 7.39], "O108": [8.9, 7.17, 2.44], "O109": [9.51, 5.41, 5.63], "Bi110": [3.02, 1.76, 10.34]}}, {"charge": "0", "unpaired_electrons": 0, "carriers": "on or beside the defect", "lowest_of_the_charges_tried_at_fermi_levels": "above 1.01 eV and below 5.21 eV", "formation_energy_in_r2scan_ev": 5.21, "bonds_of_the_added_Bi": "O at 2.10, O at 2.13, O at 2.16, O at 2.38 Å", "other_minima": [{"uncorrected_energy_over_this_in_hse06_ev": 0.16, "unpaired_electrons": 0}], "unpaired_electrons_tried_in_either_method": [0, 2], "starts": {"HSE06": 2, "r²SCAN": 31}, "largest_force_ev_per_angstrom": 0.013, "relaxed_positions_of_atoms_that_moved_over_0.15_angstrom": {"Al21": [2.89, 0.41, 2.91], "O61": [3.89, 3.5, 0.2], "O69": [1.14, 2.4, 9.71], "O79": [3.26, 0.72, 4.64], "O92": [3.77, 1.8, 2.27], "O95": [4.21, 2.2, 8.59], "Bi110": [3.08, 1.74, 10.3]}}, {"charge": "−1", "unpaired_electrons": 1, "carriers": "on or beside the defect", "lowest_of_the_charges_tried_at_fermi_levels": "above 5.21 eV", "formation_energy_in_r2scan_ev": 9.52, "correction_included_in_hse06_ev": -0.02, "bonds_of_the_added_Bi": "O at 2.15, O at 2.21, O at 2.34 Å", "atoms_with_most_spin": [{"atom": "Bi110", "spin": 0.54}], "unpaired_electrons_tried_in_either_method": [1], "starts": {"HSE06": 1, "r²SCAN": 15}, "largest_force_ev_per_angstrom": 0.031, "relaxed_positions_of_atoms_that_moved_over_0.15_angstrom": {"Al2": [4.62, 3.96, 8.91], "Al4": [5.42, 0.92, 8.2], "Al21": [2.84, 0.42, 2.96], "Al23": [0.32, 1.71, 0.76], "O55": [5.79, 1.0, 6.5], "O61": [4.0, 3.43, 0.23], "O69": [1.13, 2.48, 9.67], "O79": [3.27, 0.69, 4.69], "O92": [3.71, 1.85, 2.41], "O95": [4.21, 2.14, 8.54], "O98": [4.91, 10.49, 9.53], "Bi110": [3.48, 1.55, 10.48]}}]}